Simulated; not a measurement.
{"formula": "YPaSe4", "space_group": "C2/m", "property": "lattice thermal conductivity", "of": {"temperature_K": 600}, "method": {"name": "the phonons' Boltzmann equation with three-phonon, four-phonon and isotope scattering, and wave-like tunnelling between branches, on forces from r²SCAN+rVV10", "program": "The DFT code, phono3py 4.13 and FourPhonon 1.3, with our own scripts for the force constants", "known_error": "In our test of r²SCAN+rVV10 near 300 K on 14 crystals of layers or chains, and none of molecules, it was typically a factor of 1.4 from the measured value, and mostly too high."}, "notes": ["The crystal is taken as perfectly ordered, and any mixing of its elements on one kind of site, as in a solid solution, would usually lower the conductivity, and greatly if their masses differ widely.", "The conductivity is a mean over directions, for the perfect lattice as it is at 0 K, whether or not that survives to this temperature.", "The force constants were fitted to the forces in 244 randomly displaced supercells, with Born charges found by perturbation theory with r²SCAN.", "Across weak bonds the value is the least sure: in three layered crystals, other random supercells moved it by 11 to 24%, and the ratio of the best direction to the worst by up to 37%.", "The strongest bonds set the cubic forces' share, which says little of a loosely held atom.", "The carriers' medians are weighted by the heat that each mode carries, and that of the free path needn't be the product of the other two. These medians follow whichever modes still carry the heat, so more scattering can raise them.", "The carriers' speed along a direction is only its part that way, and the figures that name no direction are of the mean.", "Branches are counted from the lowest at each wavevector.", "The phonons' mesh has 2,090 wavevectors, and a listed mode's share of the heat is that of all its equivalent wavevectors together. The modes nearest Γ also stand for the longer waves that the mesh misses, so their shares, and those of the lowest frequencies, depend on the mesh. The four-phonon rates are sampled at random, so the lifetime and share of a mode that is scattered mostly that way can be far off.", "Tunnelling between branches is in the conductivity, and is left out of the shares of the heat and of the medians.", "An element's sites are numbered in the order in which the structure lists them.", "Pa is taken as one isotope, and the defects that radioactive decay leaves in a real crystal, which lower its conductivity, are left out.", "Wavevectors q are in the reciprocal axes of the conventional cell.", "The vibrations are calculated without spin–orbit coupling, which can shift them with such heavy atoms.", "The remaining notes are on the crystal's structure and ground state.", "Few compounds of Pa have been made, so a missing competing phase is likelier than usual.", "The gap in r²SCAN+rVV10 is typically 20 to 30% too narrow, by our tests.", "With spin–orbit coupling a gap in r²SCAN+rVV10 is usually too narrow, so it needn't be nearer the real one than the gap without."], "caution": "The crystal's structure or ground state is in some doubt; see the notes after the results.", "structure": {"cell": {"a": 14.247, "b": 4.159, "c": 7.065, "beta": 120.23}, "sites": [["Y", "2a", 0, 0, 0], ["Pa", "2d", 0, 0.5, 0.5], ["Se", "4i", 0.1242, 0, 0.7816], ["Se", "4i", 0.3779, 0, 0.6989]], "relaxed_in": "r²SCAN+rVV10", "starting_structure": "a calculated one from the Alexandria database"}, "values": {"conductivity_W_per_m_K": 3.0, "conductivity_by_axis_W_per_m_K": {"a": 1.5, "b": 4.3, "c": 3.8}, "principal_conductivities_W_per_m_K": [0.77, 3.8, 4.3], "isotopically_pure_conductivity_W_per_m_K": 3.0, "conductivity_in_100_nm_grains_W_per_m_K": 2.1, "conductivity_by_axis_within_one_100_nm_grain_W_per_m_K": {"a": 1.1, "b": 3.1, "c": 2.6}, "frequency_below_which_heat_is_carried_in_100_nm_grains_cm-1": {"50%": 48, "90%": 103}, "percent_of_heat_by_the_lowest_three_branches_in_100_nm_grains": 59, "lattice_thermal_diffusivity_mm2_per_s": 2.2, "isochoric_heat_capacity_MJ_per_m3_K": 1.36, "heat_carriers": {"median_free_path_nm": 27, "median_speed_km_per_s": 2.1, "median_lifetime_ps": 12, "percent_of_heat_capacity_that_carries_half_the_heat": 1.9}, "heat_carriers_along_the_best_direction": {"median_speed_km_per_s": 1.9, "median_lifetime_ps": 10, "percent_of_heat_capacity_that_carries_half_the_heat": 1.3}, "heat_carriers_along_the_worst_direction": {"median_speed_km_per_s": 1.2, "median_lifetime_ps": 26, "percent_of_heat_capacity_that_carries_half_the_heat": 0.29}, "frequency_below_which_heat_is_carried_cm-1": {"50%": 35, "90%": 94}, "percent_of_heat_by_frequency_cm-1": {"0 to 20": 25, "20 to 40": 32, "40 to 60": 16, "60 to 80": 12, "80 to 100": 7, "100 to 120": 3, "120 to 140": 0, "140 to 160": 0, "over 160": 5}, "percent_of_heat_by_branch": {"1": 16, "2": 23, "3": 30, "4": 18, "5": 6, "6": 2, "7 to 18": 5}, "modes_that_carry_the_most_heat": [{"branch": 3, "at": "q = (0, 1/19, 0)", "equivalent_wavevectors": 2, "frequency_cm-1": 16, "speed_km_per_s": 3.8, "lifetime_ps": 140, "percent_of_heat": 2.6}, {"branch": 3, "at": "q = (1/55, 0, 1/11)", "equivalent_wavevectors": 2, "frequency_cm-1": 16, "speed_km_per_s": 3.7, "lifetime_ps": 120, "percent_of_heat": 2.6}, {"branch": 3, "at": "q = (1/5, 1/19, 0)", "equivalent_wavevectors": 4, "frequency_cm-1": 18, "speed_km_per_s": 3.3, "lifetime_ps": 62, "percent_of_heat": 1.7}, {"branch": 2, "at": "q = (1/55, 1/19, 1/11)", "equivalent_wavevectors": 4, "frequency_cm-1": 14, "speed_km_per_s": 2.3, "lifetime_ps": 130, "percent_of_heat": 1.7}, {"branch": 3, "at": "q = (2/11, 0, −1/11)", "equivalent_wavevectors": 2, "frequency_cm-1": 17, "speed_km_per_s": 3.7, "lifetime_ps": 74, "percent_of_heat": 1.5}, {"branch": 2, "at": "q = (2/11, 0, −1/11)", "equivalent_wavevectors": 2, "frequency_cm-1": 10, "speed_km_per_s": 2.3, "lifetime_ps": 190, "percent_of_heat": 1.5}, {"branch": 2, "at": "q = (2/11, 1/19, −1/11)", "equivalent_wavevectors": 4, "frequency_cm-1": 15, "speed_km_per_s": 2.3, "lifetime_ps": 100, "percent_of_heat": 1.3}, {"branch": 3, "at": "q = (2/11, 1/19, −1/11)", "equivalent_wavevectors": 4, "frequency_cm-1": 23, "speed_km_per_s": 3.7, "lifetime_ps": 34, "percent_of_heat": 1.2}], "heat_capacity_weighted_anharmonic_linewidth_percent_of_frequency": 2.5, "that_linewidth_without_four_phonon_scattering_percent": 1.4, "cubic_forces_at_classical_thermal_displacements_percent_of_harmonic": 27, "four_phonon_percent_of_heat_carrying_phonons_scattering": 17, "tunnelling_percent_of_conductivity": 3}, "ground_state": {"method": "r²SCAN+rVV10", "program": "dft", "energy_above_hull_meV_per_atom": 25, "magnetic_order": "none"}, "notes_on_the_results": {"notes": ["The direction of the lowest principal value lies along the normal to b and c.", "The conductivity would be 31% higher without four-phonon scattering, and 5% lower in the relaxation-time approximation.", "Our own correction for the longest sound waves, which phono3py's mesh samples poorly, gives 8% of the conductivity.", "The grains' walls are taken to scatter every phonon. The conductivity in grains includes 0.08 W/(m K) of tunnelling, which was calculated again with the walls' scattering added to the modes' widths. The values by axis within one grain include tunnelling.", "By the fitted force constants, the lowest optical mode at Γ is 48 cm⁻¹, with 45% of its kinetic energy on Se (28% on Se2 and 17% on Se1), 30% on Y and 25% on Pa; and the lowest mode of the waves that double the cell, at the zone-boundary point q = (1, 0, 0), is 16 cm⁻¹, moving the atoms mostly along c, with 50% of its kinetic energy on Se (26% on Se2 and 23% on Se1), 36% on Pa and 14% on Y. Under 40 cm⁻¹ the fit can be off by tens of cm⁻¹, and can hide a weak instability. A mode can be low because its atoms are heavy, so these shares needn't show which atom is held most loosely.", "A separate calculation of its harmonic spectrum, by frozen waves, found no imaginary mode at its own wavevectors.", "The remaining notes are on the crystal's structure and ground state.", "The crystal lies 25 meV per atom above another structure of this formula, one from our own calculations in space group P-1."]}, "run_times": {"this_property": ["Drawing of randomly displaced supercells: 1 s on 4 vCPUs (AMD EPYC).", "r²SCAN+rVV10 single point, 154 runs: from 5 s (30 atoms, 2×2×2 k-mesh) to 64 s (30 atoms, 32 k-points) on 16 vCPUs, summing to 26 min.", "r²SCAN+rVV10 single point, 94 runs: from 24 s (18 atoms, 12 k-points) to 47 s (24 atoms, 9 k-points) on 4 vCPUs (Intel Xeon), summing to 53 min.", "r²SCAN DFPT permittivity and Born charges with their ground state (6 atoms, 135 k-points, 240-point k-mesh for the field's response in a reduced basis, 400-point k-mesh for the sum of the electric susceptibility): 3.0 min on 16 vCPUs (Intel Xeon).", "phono3py and FourPhonon, phonon Boltzmann transport with three-phonon scattering and randomly sampled four-phonon processes, after a fit of force constants to given forces (6 atoms, 2,090 three-phonon q-points): 5.6 min on 16 vCPUs (AMD EPYC).", "Together these used 13 vCPU-hours."]}}